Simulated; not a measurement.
{"formula": "SrWO4", "space_group": "I4_1/a", "property": "band gap under pressure", "method": {"name": "r²SCAN, from cells of slightly less and more volume with the shape and atoms relaxed, at 0 K", "program": "dft", "known_error": "In our tests of r²SCAN on nine mostly stiff crystals without moments, the gap's dE/d ln V was on average 1.0 eV from the measured one and its dE/dP 7 meV per GPa, though a soft crystal's error per GPa can be many times that."}, "notes": ["The slopes leave out spin–orbit coupling, which can change them.", "The remaining notes are on the crystal's structure and ground state.", "In a wide-gap oxide of Ti, V, Nb, Ta, Mo or W, the gap in r²SCAN is typically 0 to 15% below the measured edge of absorption, by our tests."], "caution": "Some of these results are doubtful; see the notes after them.", "values": {"gap_slope_with_pressure_meV_per_GPa": -3.3, "gap_slope_with_log_volume_eV": 0.24, "least_direct_gap_slope_with_log_volume_eV": 0.24, "hydrostatic_bulk_modulus_GPa": 73.1}, "measured": ["The measured bulk modulus is 63 ± 7 GPa, at room temperature, by x-ray diffraction under pressure, on a powder (Errandonea et al., arXiv:cond-mat/0504133, 2005).", "Crystals usually soften as they warm, so a modulus that is measured at room temperature tends to lie below the true one at 0 K.", "Measured: bulk modulus 63 GPa (scheelite, powder, ADXRD in diamond-anvil cell).", "Measured: pressure slope of the gap 3.7 meV/GPa (scheelite, direct gap)."], "structure": {"origin_choice": 2, "cell": {"a": 5.431, "c": 11.936}, "sites": [["Sr", "4a", 0, 0.25, 0.125], ["W", "4b", 0, 0.25, 0.625], ["O", "16f", 0.1411, 0.015, 0.7076]], "relaxed_in": "r²SCAN", "starting_structure": "a calculated one from the Materials Project"}, "ground_state": {"method": "r²SCAN", "program": "dft", "energy_above_hull_meV_per_atom": 0, "band_gap_eV": 4.97, "band_gap_with_spin_orbit_eV": 4.92, "magnetic_order": "none"}, "notes_on_the_results": {"notes": ["With 2% less and more volume (steps of 0.02 in ln V), and the shape and atoms relaxed, the pressure changes by +1.53 and −1.39 GPa, which is a bulk modulus of 73.1 GPa. Each 1% of volume changes a by 0.28% and c by 0.43%.", "The r²SCAN gap changes by −3 meV when squeezed and by +7 meV when stretched, so dE/d ln V is 0.24 eV and dE/dP is −3.3 meV per GPa. The two sides differ, so that slope is rough.", "The gap stays direct, so the least direct gap has nearly the same slope.", "A slope of under 1 eV in the volume is within the method's error, so even its sign is unsure."]}, "run_times": {"this_property": ["r²SCAN relaxation in a fixed cell, 7 runs (12 atoms, 200 k-points): from 3 s (1 step) to 14 s (3 steps) on 16 vCPUs, summing to 56 s.", "r²SCAN single point with band energies, 3 runs (12 atoms, 75 k-points, bands at 24 k-points): 4 to 5 s each on 4 vCPUs (AMD EPYC), summing to 14 s.", "Together these used 16 vCPU-minutes."]}}